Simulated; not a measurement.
{"material": "amorphous SiO₂/largely crystalline HfO₂ with an oxide layer of Bi, at 3.6×10¹⁴ cations/cm²", "family": "thinner and thicker dipole layers between amorphous silica and largely crystalline hafnia", "design": {"dopant": "Bi", "codopant": null, "share": 50, "cations": 4}, "added_cations_1e14_per_cm2": {"Bi": 3.63}, "method": "Learned potentials made this structure. NEP89 quenched the two films, and PET-MAD relaxed them, and then, with every mass set to 25 u, melted the middle of the stack at 5000 K, held it at 3200 K for 4.5 ps, cooled it to 1400 K in 9 ps and then to 100 K, and relaxed it. r²SCAN at 500 eV (PAW, Γ point, dipole correction) then relaxed it for up to 12 steps, towards 0.12 eV/Å. Atoms tagged 0 stayed where the potentials put them, and those tagged 2 moved as one body. The undoped stacks' and crystalline oxides' values were calculated beforehand in the DFT code, with the same PAW files. A threshold shift is the vacuum step of a blank, which is the same stack with a layer of HfO₂, less this stack's. The blank's layer has as many cations as this one. What HSE06 adds to the blank is taken from a blank with eight. No cell was tested for whether bonds still join the silica to the hafnia.", "check_against_measurements": "At this dose the method failed its check. With La, Al and Y, mean shifts from the blank were 0.165 V off, where predicting no shift gives 0.166, though the three came out in the measured order. From the stack with no layer, which wasn't the check's zero, they were 0.05 V off. The measured values were interpolated or scaled from other doses, and the other elements and quantities are unchecked at this one. No measured shift was compared for Bi.", "limits": "There is no silicon channel, gate metal or fixed charge, and the layer was put at the interface by hand. The potentials have no explicit long-range electrostatics. PET-MAD's energies favour large dipoles more than r²SCAN's do, so it probably exaggerates differences between layers. The slab's free faces can set its gap. The melt's height is fixed by an assumed volume for each oxide, which the added thickness mostly repeats.", "note": "This is one small glass. Its step scatters from glass to glass by 0.6 to 1.2 V, depending on the layer, so only the mean of many is a prediction. A state's shares are as the DFT code divides it among the atoms, and another division would give other shares.", "zero_of_the_shifts": "The blank only adds HfO₂ to HfO₂, which should shift nothing, yet its vacuum step lies 0.21 ± 0.05 V from that of the stack with no layer, for an unknown cause. So the zero of these shifts is unsure by about that much, and those from the blank were mostly more negative than the measured ones.", "threshold_shift_of_all_cells_V": {"mean": -0.483, "standard_error": 0.069, "cells": 128, "mean_from_the_stack_with_no_layer": -0.269}, "r2SCAN": {"vacuum_step_hafnia_less_silica_eV": -0.489, "slab_gap_eV": 3.885, "highest_filled_state_shares": {"O": 0.83, "Si": 0.0, "Hf": 0.04, "Bi": 0.13}, "lowest_empty_state_shares": {"O": 0.47, "Si": 0.01, "Hf": 0.09, "Bi": 0.44}, "threshold_shift_V": -0.886, "largest_force_left_eV_per_angstrom": 0.087, "dopants": {"Bi": {"effective_coordination_number": 4.09, "oxygen_bond_angstrom": 2.22, "share_of_its_oxygens_on_Si": 0.06, "share_of_its_oxygens_on_Hf": 0.94}}, "Si_O_Si_bridges": 47, "oxygens_on_one_Si": 2, "O_O_bonds": 0}, "structure_from_the_learned_potentials": {"cell_angstrom": [10.5, 10.5, 28.0], "elements": "O O O O Si O O Si O O O Si O O Si O O Si O O O O O O O O O O Si O Si O Si O O Si O Si O O O O Si O Si O O Si O O Si Si Si O O Si O O O O O Si Si O Si Si O Si Si Si O O O O O O O O O O Hf Hf Hf Hf Hf O Hf O O Hf Hf O O O O O O O O Hf O O O Hf Hf O Hf O O Hf Hf O Hf O O Hf O O O O O O Hf O O Hf Hf Hf O O Hf Hf Hf O Hf O O O O O O O O O Bi O O O Bi Bi O Bi O O", "tags": "0100001010110000100011001011011001110111011010101010100011111110001101102121212122212111221212222211221212211112222121111221121121112222111112211111111111", "positions_angstrom": [[1.927, 1.31, 7.588], [8.458, 8.533, 12.119], [3.949, 4.829, 5.817], [0.362, 1.265, 5.467], [1.901, 1.433, 5.955], [4.692, 8.739, 5.333], [7.244, 6.178, 12.184], [2.369, 4.428, 5.947], [1.176, 1.693, 12.212], [0.579, 6.617, 7.391], [2.213, 6.235, 10.51], [5.881, 5.535, 11.514], [9.398, 4.539, 7.168], [5.057, 4.369, 8.018], [8.849, 8.543, 6.013], [2.846, 0.21, 5.441], [0.797, 9.538, 12.047], [0.757, 1.27, 8.704], [10.086, 7.746, 5.291], [2.122, 8.178, 5.812], [9.276, 0.619, 11.881], [10.047, 6.417, 11.752], [7.41, 8.107, 5.38], [7.438, 3.297, 8.393], [5.456, 2.678, 9.972], [5.612, 6.641, 6.626], [4.581, 7.726, 9.234], [2.704, 8.639, 10.649], [5.364, 5.053, 6.587], [0.902, 4.265, 11.71], [4.616, 2.866, 11.341], [6.166, 9.104, 7.451], [8.04, 3.655, 6.916], [3.072, 3.115, 10.991], [0.015, 5.206, 9.473], [9.116, 8.319, 9.163], [9.86, 1.13, 7.9], [0.211, 0.442, 12.615], [4.697, 1.414, 12.047], [0.798, 2.544, 9.707], [2.357, 2.89, 5.393], [8.507, 9.714, 9.759], [8.524, 7.002, 11.541], [6.804, 4.389, 6.106], [1.486, 2.872, 11.15], [1.598, 4.3, 7.402], [4.633, 9.369, 12.404], [5.981, 8.136, 6.143], [6.847, 0.109, 11.657], [1.528, 5.65, 5.192], [5.257, 10.471, 11.449], [9.491, 1.085, 6.313], [6.116, 3.854, 9.108], [8.904, 10.156, 5.861], [3.611, 9.394, 7.639], [0.962, 7.053, 5.874], [2.479, 2.639, 14.919], [0.17, 8.231, 9.707], [8.32, 7.125, 9.925], [1.16, 0.052, 9.662], [6.409, 5.127, 10.044], [8.267, 9.972, 11.354], [3.547, 7.262, 10.432], [8.875, 8.168, 7.587], [4.966, 9.235, 8.53], [0.256, 5.11, 7.906], [4.606, 6.565, 11.495], [0.708, 5.638, 10.87], [3.306, 9.262, 6.039], [1.211, 9.2, 10.511], [5.098, 10.242, 9.803], [8.444, 2.309, 6.093], [2.559, 6.581, 22.746], [9.567, 0.259, 19.007], [2.555, 1.332, 22.749], [5.834, 9.743, 15.232], [6.057, 9.021, 22.804], [0.85, 5.505, 17.176], [4.304, 1.371, 20.794], [4.288, 8.316, 17.016], [9.558, 5.21, 21.274], [4.307, 2.625, 22.378], [0.808, 7.873, 22.376], [9.579, 4.243, 17.474], [7.806, 7.874, 22.376], [2.53, 0.228, 19.094], [2.582, 4.283, 17.564], [2.572, 2.815, 19.024], [7.806, 1.374, 20.794], [0.807, 2.623, 22.377], [0.838, 1.638, 18.735], [2.558, 9.022, 22.808], [4.333, 0.431, 17.188], [0.809, 4.095, 20.988], [0.803, 1.373, 20.792], [2.558, 3.773, 22.806], [9.556, 6.578, 22.746], [7.804, 6.624, 20.792], [4.291, 5.491, 17.146], [2.605, 9.504, 17.341], [6.055, 6.58, 22.746], [9.557, 3.769, 22.8], [9.558, 7.959, 18.727], [2.56, 10.46, 21.279], [0.85, 6.939, 18.62], [6.057, 1.332, 22.749], [6.057, 5.21, 21.275], [6.047, 2.795, 18.814], [1.0, 8.314, 17.015], [7.75, 6.857, 18.612], [4.315, 1.687, 18.746], [7.807, 9.347, 20.988], [6.057, 10.46, 21.279], [9.558, 9.018, 22.8], [6.058, 3.772, 22.803], [7.804, 1.596, 18.696], [4.305, 6.622, 20.789], [7.815, 5.442, 17.143], [7.649, 8.234, 17.024], [4.174, 2.985, 17.076], [6.05, 5.487, 19.092], [4.307, 4.095, 20.989], [4.307, 7.872, 22.376], [7.55, 0.502, 16.97], [9.59, 2.787, 18.917], [7.808, 2.625, 22.377], [6.056, 9.486, 17.307], [6.034, 4.207, 17.31], [4.307, 9.345, 20.99], [2.576, 5.497, 19.148], [0.78, 1.902, 15.418], [4.34, 6.909, 18.644], [9.559, 10.46, 21.277], [0.811, 9.346, 20.99], [2.558, 5.21, 21.276], [7.807, 4.096, 20.987], [6.022, 8.02, 18.864], [0.006, 0.499, 14.201], [6.082, 0.237, 19.117], [2.608, 8.02, 18.882], [0.897, 3.058, 17.194], [9.558, 1.328, 22.749], [0.806, 6.621, 20.792], [9.675, 3.144, 15.361], [4.343, 8.597, 14.393], [2.969, 10.032, 15.18], [1.06, 0.571, 16.962], [7.892, 2.983, 17.158], [7.761, 2.088, 15.173], [4.261, 1.521, 15.204], [6.134, 3.396, 15.38], [9.53, 9.386, 17.117], [9.556, 5.482, 19.118], [5.299, 4.123, 12.158]]}, "structure_after_r2SCAN": {"cell_angstrom": [10.5, 10.5, 28.0], "elements": "O O O O Si O O Si O O O Si O O Si O O Si O O O O O O O O O O Si O Si O Si O O Si O Si O O O O Si O Si O O Si O O Si Si Si O O Si O O O O O Si Si O Si Si O Si Si Si O O O O O O O O O O Hf Hf Hf Hf Hf O Hf O O Hf Hf O O O O O O O O Hf O O O Hf Hf O Hf O O Hf Hf O Hf O O Hf O O O O O O Hf O O Hf Hf Hf O O Hf Hf Hf O Hf O O O O O O O O O Bi O O O Bi Bi O Bi O O", "tags": "0100001010110000100011001011011001110111011010101010100011111110001101102121212122212111221212222211221212211112222121111221121121112222111112211111111111", "positions_angstrom": [[1.927, 1.31, 7.588], [8.423, 8.511, 12.129], [3.949, 4.829, 5.817], [0.362, 1.265, 5.467], [1.901, 1.433, 5.955], [4.692, 8.739, 5.333], [7.249, 6.145, 12.179], [2.369, 4.428, 5.947], [1.216, 1.674, 12.219], [0.579, 6.617, 7.391], [2.222, 6.253, 10.529], [5.887, 5.49, 11.518], [9.398, 4.539, 7.168], [5.057, 4.369, 8.018], [8.849, 8.543, 6.013], [2.846, 0.21, 5.441], [0.833, 9.476, 12.0], [0.757, 1.27, 8.704], [10.086, 7.746, 5.291], [2.122, 8.178, 5.812], [9.332, 0.559, 12.055], [10.044, 6.401, 11.746], [7.41, 8.107, 5.38], [7.438, 3.297, 8.393], [5.454, 2.664, 9.957], [5.612, 6.641, 6.626], [4.62, 7.731, 9.249], [2.748, 8.653, 10.602], [5.364, 5.053, 6.587], [0.928, 4.257, 11.713], [4.617, 2.825, 11.33], [6.166, 9.104, 7.451], [8.04, 3.655, 6.916], [3.08, 3.084, 10.958], [0.04, 5.192, 9.476], [9.153, 8.31, 9.165], [9.86, 1.13, 7.9], [0.327, 0.366, 12.649], [4.711, 1.354, 12.001], [0.781, 2.527, 9.723], [2.357, 2.89, 5.393], [8.636, 9.722, 9.803], [8.52, 6.985, 11.54], [6.804, 4.389, 6.106], [1.499, 2.86, 11.15], [1.598, 4.3, 7.402], [4.88, 9.24, 12.23], [5.981, 8.136, 6.143], [6.938, 0.222, 11.55], [1.528, 5.65, 5.192], [5.357, 10.469, 11.36], [9.491, 1.085, 6.313], [6.114, 3.843, 9.105], [8.904, 10.156, 5.861], [3.611, 9.394, 7.639], [0.962, 7.053, 5.874], [3.148, 2.456, 14.474], [0.218, 8.182, 9.663], [8.331, 7.131, 9.921], [1.158, 0.036, 9.638], [6.414, 5.107, 10.046], [8.33, 9.972, 11.39], [3.578, 7.266, 10.446], [8.875, 8.168, 7.587], [4.966, 9.235, 8.53], [0.256, 5.11, 7.906], [4.611, 6.514, 11.488], [0.725, 5.635, 10.877], [3.306, 9.262, 6.039], [1.242, 9.173, 10.46], [5.132, 10.294, 9.731], [8.444, 2.309, 6.093], [3.285, 6.591, 22.472], [10.276, 0.269, 18.73], [3.281, 1.342, 22.475], [6.492, 9.672, 14.951], [6.782, 9.031, 22.531], [1.578, 5.494, 16.908], [5.03, 1.381, 20.521], [4.996, 8.284, 16.762], [10.283, 5.22, 21.0], [5.033, 2.634, 22.105], [1.534, 7.883, 22.102], [10.3, 4.248, 17.176], [8.532, 7.884, 22.102], [3.247, 0.24, 18.832], [3.3, 4.284, 17.304], [3.285, 2.83, 18.76], [8.532, 1.384, 20.52], [1.533, 2.633, 22.103], [1.556, 1.648, 18.463], [3.283, 9.031, 22.534], [5.048, 0.395, 16.936], [1.534, 4.105, 20.714], [1.529, 1.382, 20.519], [3.283, 3.782, 22.532], [10.282, 6.588, 22.473], [8.53, 6.633, 20.518], [5.01, 5.47, 16.885], [3.305, 9.493, 17.115], [6.781, 6.59, 22.472], [10.283, 3.779, 22.526], [10.276, 7.966, 18.471], [3.285, 10.47, 21.006], [1.559, 6.932, 18.361], [6.782, 1.341, 22.475], [6.783, 5.22, 21.002], [6.74, 2.803, 18.51], [1.713, 8.301, 16.766], [8.476, 6.862, 18.346], [5.025, 1.687, 18.472], [8.532, 9.356, 20.715], [6.783, 10.47, 21.005], [10.283, 9.028, 22.526], [6.783, 3.782, 22.529], [8.512, 1.594, 18.42], [5.031, 6.631, 20.516], [8.535, 5.443, 16.872], [8.363, 8.231, 16.757], [4.835, 2.94, 16.749], [6.775, 5.5, 18.814], [5.032, 4.104, 20.715], [5.032, 7.882, 22.102], [8.232, 0.513, 16.684], [10.328, 2.797, 18.612], [8.533, 2.634, 22.103], [6.773, 9.473, 17.04], [6.755, 4.222, 17.018], [5.033, 9.354, 20.716], [3.3, 5.506, 18.879], [1.452, 1.883, 15.152], [5.062, 6.904, 18.389], [10.284, 10.469, 21.003], [1.537, 9.356, 20.716], [3.283, 5.219, 21.002], [8.532, 4.106, 20.714], [6.738, 8.036, 18.609], [0.354, 0.395, 14.246], [6.811, 0.248, 18.844], [3.327, 8.025, 18.642], [1.647, 3.041, 16.865], [10.283, 1.337, 22.475], [1.532, 6.63, 20.518], [10.373, 3.163, 15.085], [4.962, 8.475, 14.261], [3.635, 9.965, 14.977], [1.774, 0.56, 16.705], [8.603, 2.985, 16.894], [8.451, 2.112, 14.912], [4.954, 1.455, 14.94], [6.846, 3.455, 15.1], [10.252, 9.389, 16.833], [10.284, 5.485, 18.832], [5.303, 4.077, 12.153]]}, "run_times": ["melt and quench of 2 cells with the learned potential PET-MAD, 64 runs (154 atoms): 1,754 to 5,091 s each on 4 vCPUs (AMD EPYC, Intel Xeon).", "r²SCAN relaxation, 128 runs (154 atoms): 95 to 1,143 s each on 16 vCPUs (AMD EPYC, Intel Xeon).", "HSE06 single point, 4 runs (154 atoms): 344 to 1,081 s each on 16 vCPUs (AMD EPYC, Intel Xeon)."]}